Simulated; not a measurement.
{"step": "PtF6* + AlH2* → PtF5* + AlH2F*", "face": "Pt(111)", "about": "Part of a network of reactions for the thermal atomic layer deposition of Pt on itself. The slab was cut from the crystal at rev-vdW-DF2's lattice (a = 3.954 Å), and is 6.8 Å thick, with its lowest 50% of atoms held. In rev-vdW-DF2's tests of this slab with Cl, CO and an adatom, a finer k-mesh than the energies' moved an energy of adsorption by up to 0.02 eV (1.5%), a wider cell (where the site was the same) by 0.03 eV (1.7%), and more held layers by 0.04 eV (2.7%), where the percentages are of those energies' mean size.", "method": "Plane-wave PAW DFT in our DFT code. rev-vdW-DF2 made the structures and vibrations, from starts that learned potentials proposed, and r²SCAN+rVV10, optB88-vdW and RPBE are single points on those structures. optB88-vdW is close kin to rev-vdW-DF2, so their agreement shows little, and RPBE has no dispersion, so it binds large fragments too weakly. A star marks what is adsorbed. Each fragment is alone in its cell on a clean face, where a film that grows is crowded and rough. Energies are electronic, with no zero-point energy unless they say so. The slab is Pt76, with its lowest 38 atoms held, in a cell of 1.29 nm² by 25 Å, with a dipole correction. Its k-mesh is 2×2 shifted for structures and 3×3 shifted for energies, which are extrapolated from a Gaussian smearing of 0.2 eV. Each energy had a search for lower electronic states. rev-vdW-DF2's also tested for a magnet, and the other methods have spin only where it found one. Reactants and products are each at their lowest found, and apart, from runs that aren't among those timed here. For a metal complex that any cycle doses, a whole silane, H2, O2, O3 and N2O, that is only among the forms in which it lands from the gas.", "search": "The learned potential PET-MAD began 36 scans and 80 guesses with the bonds half made, and refined the lowest.", "known_errors": ["Against 9 binding energies of H, O and small molecules on Ru, Rh and Ir, derived from measurements, the mean absolute error was 0.33 eV (29% of the mean size) in rev-vdW-DF2, 0.49 (43%) in r²SCAN+rVV10, 0.33 (29%) in optB88-vdW and 0.29 (25%) in RPBE. In rev-vdW-DF2, all of them were too strong. RPBE's error is mostly that of NH₃ and two alkanes, which it binds too weakly or not at all. In rev-vdW-DF2, 7 differences between them of over 0.2 eV (0.61 on average) were 25% off, and 100% had the right sign. So rev-vdW-DF2 missed our pass mark (0.2 eV and 25%, with differences under 50% off and 85% right in sign). Trends between faces are barely tested. No measured case had a halogen, a precursor or a large ligand, or was on Mo or a compound.", "In all 26 whole reactions that were checked against tabulated enthalpies (of metal halides, carbonyls and RuO₄), all four methods put the way from the gaseous precursor to the film too far uphill, by a mean 1.6 to 1.9 eV a molecule (47% to 57% of the mean size). Their spread doesn't show this error, and how it's shared among the steps is unknown.", "A random 162 steps were searched again on PET-MAD alone, about three times as hard and from another seed. In rev-vdW-DF2 its top was over 0.1 eV lower (about 14% of a typical barrier) in 24, and that much higher in 11. Only 10 of the lower ones were converged saddles that lead to the products, and those were at most 0.5 eV lower.", "As a test of the program alone, VASP made r²SCAN+rVV10 single points on the same structures for 1099 steps of smaller fragments without spin. Its barriers differed from our DFT code's by a mean 0.004 eV (0.6% of their mean size), and by at most 0.03."], "outcome": "Its barrier is unknown, which doesn't show that the step is slow. The search with the potential found no path from these reactants to these products.", "notes": ["AlH2F* has no energy, as it relaxed to AlF* + 2 H*.", "PtF6* is taken as it lands from the gas, with no full bond from its Pt to the slab. A form with one may be much lower, and may be the one in which it lands on another face."], "run_times": ["a search for a fragment's poses with the learned potential PET-MAD (83 atoms): 979 s on 16 vCPUs (Intel Xeon).", "a search for a step's saddles with the learned potential PET-MAD (86 atoms): 2,137 s on 16 vCPUs (Intel Xeon)."]}